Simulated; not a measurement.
{"formula": "KSr2F6", "space_group": "Immm", "property": "magnetic ground state among collinear orders", "method": {"name": "r²SCAN", "program": "dft", "known_error": "On insulators without a U in our tests, it told rightly whether a magnet has a net moment or is an antiferromagnet in 124 of 135, missed measured ordered moments by 0.4 μB on average, and gave an order to 9 of 22 that really have none. Its competing phases and elements may have used any of our builds. Put on one zero, their energies agreed within 0.13 meV per atom in nine of ten, but about one magnetic run in fifty ended in another state."}, "notes": ["The moments are spins alone, and a site's is that within a sphere whose radius is about 0.4 of its atom's shortest bond.", "A label such as F1 counts that element's sites, in the structure's order.", "Where the moments lie on non-metals, the gap in r²SCAN can be far narrower than a hybrid functional's."], "caution": "Some of these results are doubtful; see the notes after them.", "structure": {"cell": {"a": 3.997, "b": 5.881, "c": 13.228}, "sites": [["K", "2a", 0, 0, 0], ["Sr", "4i", 0, 0, 0.3178], ["F", "4h", 0, 0.1666, 0.5], ["F", "8l", 0, 0.2524, 0.1702]], "relaxed_in": "r²SCAN", "starting_structure": "a calculated one from the Alexandria database"}, "values": {"magnetic_order": "ferromagnetic", "kind_of_order_is_decided_in_this_method": false, "net_moment_μB_per_formula_unit": 1.0, "magnetisation_T": 0.075, "site_moments_μB": {"F1": 0.48}, "list_of_orders": [{"order": "spins opposed in all of the F1–F1 pairs at 3.92 Å, all at 4.00 Å and half at 6.98 Å", "energy_meV_per_magnetic_atom": -0.1}, {"order": "spins opposed in all of the F1–F1 pairs at 3.92 Å, none at 4.00 Å and half at 6.98 Å", "energy_meV_per_magnetic_atom": -0.1}, {"order": "spins opposed in none of the F1–F1 pairs at 3.92 Å, all at 4.00 Å and half at 6.98 Å", "energy_meV_per_magnetic_atom": -0.1}, {"order": "parallel spins", "energy_meV_per_magnetic_atom": 0}]}, "ground_state": {"method": "r²SCAN", "program": "dft", "energy_above_hull_meV_per_atom": 51}, "notes_on_the_results": {"notes": ["By their coarse meshes of k-points, the list's energies can be several meV off.", "The lowest orders that were compared lie within 1 meV per magnetic atom of each other, so in this method the crystal would order only below about 10 K, if at all, unless other pairs of spins couple more strongly.", "The magnetic order is undecided, since the lowest states are too close to rank with confidence. One of them has opposed spins and no net moment, and the values are for another.", "No state is clearly lower than this one, of those found from 11 collinear starts. The list's distances and energies, per magnetic atom, are from rougher runs with fewer k-points, on the structure relaxed from parallel spins. With the full k-points, and relaxed only where that promised a gain, the best other state lies 0.1 meV per magnetic atom lower. That is so slight that parallel spins are shown by convention. The gap depends on the order: in r²SCAN and on the same k-points, another state, with opposed spins and no net moment, has a gap that is 0.10 eV wider. The list leaves out further states, from 0.0 up. The atoms that count as magnetic here are 1/3 of the F."]}}